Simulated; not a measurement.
{"step": "CH2OH* → CHOH* + H*", "face": "W(110)", "about": "Part of a network of reactions for the thermal atomic layer deposition of W on itself. The slab was cut from the crystal at rev-vdW-DF2's lattice (a = 3.172 Å), and is 6.7 Å thick, with its lowest 50% of atoms held. In rev-vdW-DF2's tests of this slab with Cl, CO and an adatom, a finer k-mesh than the energies' moved an energy of adsorption by up to 0.04 eV (2.1%), a wider cell (where the site was the same) by 0.010 eV (0.5%), and more held layers by 0.02 eV (0.8%), where the percentages are of those energies' mean size.", "method": "Plane-wave PAW DFT in our DFT code. rev-vdW-DF2 made the structures and vibrations, from starts that learned potentials proposed, and r²SCAN+rVV10, optB88-vdW and RPBE are single points on those structures. optB88-vdW is close kin to rev-vdW-DF2, so their agreement shows little, and RPBE has no dispersion, so it binds large fragments too weakly. A star marks what is adsorbed. Each fragment is alone in its cell on a clean face, where a film that grows is crowded and rough. Energies are electronic, with no zero-point energy unless they say so. The slab is W64, with its lowest 32 atoms held, in a cell of 1.14 nm² by 22.5 Å, with a dipole correction. Its k-mesh is 3×3 for structures and 3×3 for energies, which are extrapolated from a Gaussian smearing of 0.2 eV. Each energy had a search for lower electronic states. rev-vdW-DF2's also tested for a magnet, and the other methods have spin only where it found one. Wavenumbers are with the slab held still, so by the reduced mass the stretch of a bond to one of its atoms is too low, by up to about half where that atom is much the lighter. Reactants and products are each at their lowest found, and apart, from runs that aren't among those timed here. Atoms count as bonded within 1.22 times the sum of their covalent radii plus 0.1 Å, and hollows of different stacking aren't told apart.", "search": "The learned potential PET-MAD began 18 scans and 40 guesses with the bonds half made, and refined the lowest, which it also tried at 24 other places. Another learned potential climbed from 32 copies of the lowest tops. DFT tried 3 of the lowest paths, and a lower one may exist. Moves between sites and conformers are taken to be faster than the step. One calculator jumped between all these structures, which is the likely cause of any warning on its trajectory's energy.", "known_errors": ["Against 15 barriers of small molecules on Ru, Rh, Ir and NiAl, derived from measurements (three are those of functionals that match molecular beams, one of them RPBE), the mean absolute error was 0.41 eV (46% of the mean size) in rev-vdW-DF2, 0.50 (55%) in r²SCAN+rVV10, 0.35 (39%) in optB88-vdW and 0.16 (18%) in RPBE. On average rev-vdW-DF2 put the 7 from the gas 0.56 eV (77%) too low, the 5 splittings on the surface 0.29 eV (31%) too low and the 3 recombinations 0.28 eV (22%) too high. In rev-vdW-DF2, 29 differences between them of over 0.2 eV (0.87 on average) were 58% off, and 86% had the right sign. So rev-vdW-DF2 missed our pass mark (0.2 eV and 25%, with differences under 50% off and 85% right in sign). RPBE met it. Trends between faces are barely tested. No measured case had a halogen, a precursor or a large ligand, or was on Mo or a silicide.", "A random 162 steps were searched again on PET-MAD alone, about three times as hard and from another seed. In rev-vdW-DF2 its top was over 0.1 eV lower (about 14% of a typical barrier) in 24, and that much higher in 11. Only 10 of the lower ones were converged saddles that lead to the products, and those were at most 0.5 eV lower.", "As a test of the program alone, VASP made r²SCAN+rVV10 single points on the same structures for 1099 steps of smaller fragments without spin. Its barriers differed from our DFT code's by a mean 0.004 eV (0.6% of their mean size), and by at most 0.03."], "outcome": "The top is a saddle that was converged on DFT's forces, with a negative curvature along its mode. DFT relaxations from its two sides gave the structures before and after it. Those could stop at 0.05 eV/Å, so either may be a shelf and no true minimum.", "top_above_the_reactants_eV": {"rev-vdW-DF2": 0.5, "r²SCAN+rVV10": 0.54, "optB88-vdW": 0.53, "RPBE": 0.53, "range": "0.04 eV, 8% of their mean size (0.04 eV without RPBE)"}, "reaction_energy_eV": {"rev-vdW-DF2": -0.32, "r²SCAN+rVV10": -0.42, "optB88-vdW": -0.27, "RPBE": -0.3, "range": "0.15 eV, 46% of their mean size (0.15 eV without RPBE)", "signs": "agree"}, "rates": {"about": "By transition-state theory, at kT/h over the highest in free energy of the top and the two sides, with no tunnelling, diffusion or count of equivalent paths. Where two fragments meet, a constant is per site, and is to be multiplied by both coverages. The adsorbate's atoms vibrate harmonically on a rigid slab, with imaginary modes and those under 50 cm⁻¹ raised to that, which understates the entropy of what is loosely bound.", "°C": [200, 300, 400], "forward": {"rev-vdW-DF2_zero_point_change_to_the_top_eV": -0.12, "rev-vdW-DF2_prefactor_over_the_top_at_300_°C_per_s": "5.8e+12", "log10_rate_constant_per_s": {"rev-vdW-DF2": [8.7, 9.5, 10.0], "r²SCAN+rVV10": [8.3, 9.1, 9.7], "optB88-vdW": [8.4, 9.2, 9.8], "RPBE": [8.4, 9.2, 9.8], "range": [0.4, 0.4, 0.3], "range_without_RPBE": [0.4, 0.4, 0.3]}}, "backward": {"rev-vdW-DF2_zero_point_change_to_the_top_eV": 0.02, "rev-vdW-DF2_prefactor_over_the_top_at_300_°C_per_s": "6.4e+12", "log10_rate_constant_per_s": {"rev-vdW-DF2": [3.8, 5.4, 6.5], "r²SCAN+rVV10": [2.4, 4.2, 5.5], "optB88-vdW": [4.1, 5.6, 6.7], "RPBE": [3.7, 5.3, 6.5], "range": [1.7, 1.4, 1.2], "range_without_RPBE": [1.7, 1.4, 1.2]}}}, "in_rev-vdW-DF2": {"apart": {"CH2OH*": "C to 2 W; O to 1 W", "CHOH*": "C to 3 W; O to 1 W", "H*": "H to 3 W"}, "along_the_path": {"before": {"eV_against_the_top_on_the_structures_mesh": -0.5, "parting_C1–H3_Å": 1.13, "bonded": "C to 2 W; O to 1 W"}, "top": {"eV_against_the_top_on_the_structures_mesh": 0.0, "parting_C1–H3_Å": 1.58, "bonded": "C to 2 W; H to 1 W; O to 1 W"}, "after": {"eV_against_the_top_on_the_structures_mesh": -0.78, "parting_C1–H3_Å": 2.84, "bonded": "C to 3 W; H to 3 W; O to 1 W"}}, "at_the_top": {"bonds_to_the_slab_Å": {"C1–W(s)": [2.15, 2.34], "H3–W(s)": [1.81], "O4–W(s)": [2.21]}, "own_bonds_Å": {"C1–H2": 1.1, "C1–O4": 1.5, "O4–H5": 0.99}, "bader_charge_e": -0.82, "bader_charges_e": {"C1": -0.17, "H2": 0.06, "H3": -0.2, "O4": -1.06, "H5": 0.55}, "work_function_eV": {"clean": 5.02, "with_it": 4.61}, "d_band_centre_of_the_bonded_atoms_when_clean_eV": 0.0, "largest_move_of_a_slab_atom_Å": 0.09, "wavenumbers_cm-1": "1018i 160 195 295 353 497 542 697 723 801 1108 1203 1759 2975 3424", "structure_Å": "C1 0.00 0.00 1.78; H2 -0.03 0.59 2.70; H3 1.54 -0.31 1.67; O4 -0.22 -1.43 2.15; H5 0.55 -1.81 2.63; W(s) -1.22 0.55 0.08; W(s) 1.51 0.51 0.06; W(s) -0.32 -2.12 0.05"}}, "run_times": ["a search for a fragment's poses with the learned potential PET-MAD (69 atoms): 182 s on 16 vCPUs (Intel Xeon).", "a search for a step's saddles with the learned potential PET-MAD (69 atoms): 464 s on 16 vCPUs (AMD EPYC).", "rev-vdW-DF2 search for a saddle and its ends in our DFT code, with the learned potential PET-MAD choosing the steps (69 atoms): 1,624 s on 16 vCPUs (Intel Xeon).", "rev-vdW-DF2 relaxation of a slab in our DFT code (64 atoms): 78 s on 16 vCPUs (Intel Xeon).", "rev-vdW-DF2 single point on a slab in our DFT code, with a search for lower electronic states, 3 runs (64 to 69 atoms): 35 to 337 s each on 16 vCPUs (AMD EPYC, Intel Xeon).", "r²SCAN+rVV10 single point on a slab in our DFT code, with a search for lower electronic states, 2 runs (64 to 69 atoms): 140 to 196 s each on 16 vCPUs (AMD EPYC, Intel Xeon).", "optB88-vdW single point on a slab in our DFT code, with a search for lower electronic states, 2 runs (64 to 69 atoms): 75 to 207 s each on 16 vCPUs (AMD EPYC, Intel Xeon).", "RPBE single point on a slab in our DFT code, with a search for lower electronic states, 2 runs (64 to 69 atoms): 36 to 139 s each on 16 vCPUs (AMD EPYC, Intel Xeon).", "searches for saddles and their ends with a learned potential, and not DFT (69 atoms): 7 s on one shared H100.", "rev-vdW-DF2 force constants of an adsorbate by finite differences in our DFT code (69 atoms): 650 s on 16 vCPUs (AMD EPYC)."]}